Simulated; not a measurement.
{"step": "AlI3* → AlI2* + I*", "covered_by": "N(CH3)2*, 6 in the cell, or 4.4 a nm²", "face": "γ-TiAl(110)", "about": "Part of a network of reactions for the thermal atomic layer deposition of TiAl on itself. The slab was cut from the crystal at rev-vdW-DF2's lattice (a = 2.808, c = 4.064 Å), and is 8.4 Å thick, with its lowest 57% of atoms held and Al outermost. Its indices are those of the usual four-atom cell, whose a is √2 times that one. In rev-vdW-DF2 it had the lowest surface energy, by only 1 to 3%, of 8 endings of 5 low-index faces that aren't polar, each in its smallest cell, at chemical potentials midway between those of the film's equilibria with its two neighbouring solids. In rev-vdW-DF2's tests of this slab with Cl, CO and an adatom, a finer k-mesh than the energies' moved an energy of adsorption by up to 0.02 eV (1.3%), a wider cell (where the site was the same) by 0.02 eV (1.4%), and more held layers by 0.09 eV (6.0%), where the percentages are of those energies' mean size. The film is taken to be this form of the crystal, though it may grow in another, or be amorphous. The clean slab has no moment in rev-vdW-DF2, but r²SCAN+rVV10 has a magnetic state that is 5 meV an atom lower, which isn't used.", "method": "Plane-wave PAW DFT in our DFT code. rev-vdW-DF2 made the structures and vibrations, from starts that learned potentials proposed, and r²SCAN+rVV10, optB88-vdW and RPBE are single points on those structures. optB88-vdW is close kin to rev-vdW-DF2, so their agreement shows little. RPBE has no dispersion, so it binds large fragments too weakly, to the slab and to each other. A star marks what is adsorbed. Energies are electronic, with no zero-point energy unless they say so. PET-MAD ran with D3 dispersion. The slab is Al48Ti36, with its lowest 48 atoms held, in a cell of 1.37 nm² by 27.5 Å, with a dipole correction. Its k-mesh is 2×2 shifted for structures and 3×3 for energies, which are extrapolated from a Gaussian smearing of 0.2 eV. Each energy had a search for lower electronic states. rev-vdW-DF2's also tested for a magnet, and the other methods have spin only where it found one. In a bond or a structure the slab's atoms are marked (s) and the layer's (l), and z is from the slab's highest atom under the layer alone. Atoms count as bonded within 1.22 times the sum of their covalent radii plus 0.1 Å, and hollows of different stacking aren't told apart. Wavenumbers are with the slab held still, so by the reduced mass the stretch of a bond to one of its atoms is too low, by up to about half where that atom is much the lighter. The layer is held still too, so the stretch of a heavy atom's bond to one of its light atoms can be several times too low. The layer's copies are spectators, and whatever the equation names is added to them. Every structure has that same count, which stay whole on the slab but are arranged anew, and its energy is taken against the layer alone, as its own search arranged it, which needn't be the lowest way. What is added can squeeze the spectators into the rest of a small cell, which can cost more than on a wide face at this coverage. Only a metal atom that is added, bare or in a complex, may bond to spectators, and not if one of its ligands is their like. Any other bond to one counts as another species, and so as another step. Whether such a layer would form, or last at a process's temperature, isn't tested here. Each reactant and product is at its lowest found, in a cell of its own with the whole layer. But AlI3* was sought by landing the free molecule, so a lower form may lie behind a barrier. A path may pass through such a form, and the values still count from the given one.", "the_layer_alone_in_rev-vdW-DF2": {"copies_by_their_bonds": {"N to 2 Al": 4, "N to 1 Al": 2}}, "search": "The learned potential PET-MAD began 18 scans and 40 guesses with the bonds half made, tried tops in 112 further arrangements of the spectators, and refined the lowest. DFT tried 2 of its lowest paths, and a lower one may exist. Moves between sites, of the spectators too, are taken to be faster than the step.", "known_errors": ["Against 15 barriers of small molecules on Ru, Rh, Ir and NiAl, derived from measurements (three are those of functionals that match molecular beams, one of them RPBE), the mean absolute error was 0.41 eV (46% of the mean size) in rev-vdW-DF2, 0.50 (55%) in r²SCAN+rVV10, 0.35 (39%) in optB88-vdW and 0.16 (18%) in RPBE. On average rev-vdW-DF2 put the 7 from the gas 0.56 eV (77%) too low, the 5 splittings on the surface 0.29 eV (31%) too low and the 3 recombinations 0.28 eV (22%) too high. In rev-vdW-DF2, 29 differences between them of over 0.2 eV (0.87 on average) were 58% off, and 86% had the right sign. So rev-vdW-DF2 missed our pass mark (0.2 eV and 25%, with differences under 50% off and 85% right in sign). RPBE met it. Trends between faces are barely tested. No measured case had a halogen, a precursor or a large ligand, or was on Mo or a silicide.", "In all 26 whole reactions that were checked against tabulated enthalpies (of metal halides, carbonyls and RuO₄), all four methods put the way from the gaseous precursor to the film too far uphill, by a mean 1.6 to 1.9 eV a molecule (47% to 57% of the mean size). Their spread doesn't show this error, and how it's shared among the steps is unknown.", "That check is of clean faces. Among spectators only two values were checked, water's binding among O on Ru and CO's barrier to burning among O on Rh (with 0.44 of a layer, against the measured 0.5), and the mean absolute error was 0.18 eV (20% of the mean size) in rev-vdW-DF2, 0.33 (37%) in r²SCAN+rVV10, 0.18 (21%) in optB88-vdW and 0.27 (30%) in RPBE. These are too few for a pass.", "A lower arrangement may exist. A fragment that is no step's reactant has seldom had such a start.", "Of 161 random states and tops on covered faces, a search twice as long from another seed found one lower by over 0.1 eV for 29 (18%), by 1.12 eV at most, and only a higher one for 25. It found one for 1 of the 2 that had none.", "In 14 random cases with no spin in the narrower cells, VASP's r²SCAN+rVV10 gave the saddles' heights over their two ends within 0.008 eV of this program's on average (1.0% of their mean size), and 0.04 eV at worst."], "outcome": "The top is a saddle that was converged on DFT's forces, with a negative curvature along its mode. DFT relaxations from its two sides gave the structures before and after it. Those could stop at 0.05 eV/Å, so either may be a shelf and no true minimum.", "top_above_the_reactants_eV": {"covered": {"rev-vdW-DF2": 1.04, "r²SCAN+rVV10": 1.02, "optB88-vdW": 1.19, "RPBE": 1.73, "range": "0.71 eV, 57% of their mean size (0.17 eV without RPBE)"}}, "top_above_the_free_molecule_eV": {"covered": {"rev-vdW-DF2": 0.25, "r²SCAN+rVV10": 0.12, "optB88-vdW": 0.16, "RPBE": 2.43, "range": "2.31 eV, 312% of their mean size (0.13 eV without RPBE)", "signs": "agree"}, "clean": {"rev-vdW-DF2": -2.3, "r²SCAN+rVV10": -2.41, "optB88-vdW": -2.27, "RPBE": -1.31}}, "rise_of_the_top_from_the_clean_face_eV": {"rev-vdW-DF2": 2.56, "r²SCAN+rVV10": 2.53, "optB88-vdW": 2.43, "RPBE": 3.74, "range": "1.31 eV, 47% of their mean size (0.13 eV without RPBE)", "signs": "agree"}, "rates": {"about": "By transition-state theory, at kT/h over the highest in free energy of the top and the two sides, with no tunnelling, diffusion or count of equivalent paths. Where two fragments meet, a constant is per site, and is to be multiplied by both coverages. The adsorbate's atoms vibrate harmonically on a rigid slab, with imaginary modes and those under 50 cm⁻¹ raised to that, which understates the entropy of what is loosely bound. They leave out the layer's own vibrations and the entropy of its arrangements. The products apart have no energy here, so no rise to them is counted.", "°C": [200, 300, 400], "forward": {"rev-vdW-DF2_zero_point_change_to_the_top_eV": -0.01, "rev-vdW-DF2_prefactor_over_the_top_at_300_°C_per_s": "1.3e+12", "log10_rate_constant_per_s": {"rev-vdW-DF2": [1.1, 3.1, 4.4], "r²SCAN+rVV10": [1.4, 3.3, 4.6], "optB88-vdW": [-0.4, 1.8, 3.3], "RPBE": [-6.2, -3.0, -0.8], "range": [7.6, 6.3, 5.4], "range_without_RPBE": [1.8, 1.5, 1.3]}}, "from_the_gas": {"about": "Of an ideal gas that is trapped at every collision, and then either leaves or takes this step, on 15 sites a nm². It assumes a free way to where the path begins, which may be a ready hole in the layer, so the real chance may be orders of magnitude lower.", "collisions_per_site_and_s_at_10_Pa": [4000.0, 3600.0, 3400.0], "log10_chance_per_collision_if_the_way_in_is_free": {"rev-vdW-DF2": [-9.0, -8.3, -7.8], "r²SCAN+rVV10": [-7.6, -7.2, -6.9], "optB88-vdW": [-8.0, -7.5, -7.1], "RPBE": [-32.2, -27.5, -24.2], "range": [24.6, 20.3, 17.3], "range_without_RPBE": [1.4, 1.1, 0.9]}}}, "in_rev-vdW-DF2": {"apart": {"AlI3*": "I to 1 Al; Al to a spectator's N"}, "along_the_path": {"before": {"eV_against_the_top_on_the_structures_mesh": -1.05, "parting_Al1–I2_Å": 2.58, "bonded": "I to 1 Al; Al to a spectator's N"}, "top": {"eV_against_the_top_on_the_structures_mesh": 0.0, "parting_Al1–I2_Å": 2.98, "bonded": "Al to 1 Al; I to 2 Al and 1 Ti; Al to a spectator's N"}, "after": {"eV_against_the_top_on_the_structures_mesh": -1.01, "parting_Al1–I2_Å": 4.35, "bonded": "Al to 4 Al and 1 Ti; I to 2 Al and 2 Ti; I to 1 Al; Al to a spectator's N"}}, "at_the_top": {"bonds_to_the_slab_Å": {"Al1–Al(s)": [3.07], "I2–Al(s)": [2.81, 2.87], "I2–Ti(s)": [3.19]}, "own_bonds_Å": {"Al1–I2": 2.98, "Al1–I3": 2.63, "Al1–I4": 2.63}, "bader_charge_e": -0.19, "bader_charges_e": {"Al1": 1.8, "I2": -0.65, "I3": -0.67, "I4": -0.67}, "work_function_eV": {"the_layer_alone": 3.45, "with_it": 4.33}, "wavenumbers_cm-1": "10 48 59 65 69 73 84 107 108 232 271 327", "to_the_nearest_spectators_Å": ["Al1–N(l) 1.98", "I3–H(l) 2.68", "I4–H(l) 2.72"], "structure_Å": "Al1 0.00 0.00 2.43; I2 -2.69 1.01 1.67; I3 0.11 1.70 4.44; I4 -1.20 -1.74 3.99; Al(s) -1.29 -0.53 -0.30; Ti(s) -3.51 0.91 -1.42; Al(s) -1.38 2.40 -0.39; N(l) 1.89 -0.46 2.04; H(l) 1.53 3.35 2.88; H(l) -0.08 -3.49 2.24"}}, "notes": ["The clean face's top is no saddle.", "The two faces' tops are bound in unlike ways, so their difference includes a change of path.", "In RPBE the reactant lies above the free molecule at this structure, so barriers and rates from that state mean little there."], "doubts": ["The barrier to getting through the layer from the gas has no estimate here, and may be what limits this step.", "Some of these results are doubtful; see the notes after them."], "notes_on_the_results": {"doubts": ["AlI3*, with the layer, moves an atom of the slab by about 1.17 Å, so it doesn't simply lie on the face as that was cut.", "On a rigid slab the saddle has no imaginary mode, so its lowest one is left out of the rates."]}, "run_times": ["a search for a fragment's layers with the learned potential PET-MAD (192 atoms): 5,707 s on 16 vCPUs (AMD EPYC).", "anneals by molecular dynamics, and relaxations with a learned potential, and not DFT (138 atoms): 104 s on one shared H100.", "relaxations with a learned potential, and not DFT (138 atoms): 2 s on one shared H100.", "rev-vdW-DF2 relaxation of a slab in our DFT code, 5 runs (138 atoms): 102 to 264 s each on 16 vCPUs (AMD EPYC).", "rev-vdW-DF2 single point on a slab in our DFT code, with a search for lower electronic states, 3 runs (138 to 142 atoms): 43 to 1,240 s each on 16 vCPUs (AMD EPYC, Intel Xeon).", "a search for a fragment's poses with the learned potential PET-MAD (88 atoms): 600 s on 16 vCPUs (AMD EPYC).", "a search for a step's saddles with the learned potential PET-MAD, 2 runs (88 to 142 atoms): 906 to 5,586 s each on 16 vCPUs (Intel Xeon).", "a search for a fragment's poses among spectators with the learned potential PET-MAD (142 atoms): 1,935 s on 16 vCPUs (Intel Xeon).", "rev-vdW-DF2 search for a saddle and its ends in our DFT code, with the learned potential PET-MAD choosing the steps (142 atoms): 1,342 s on 16 vCPUs (AMD EPYC).", "r²SCAN+rVV10 single point on a slab in our DFT code, with a search for lower electronic states, 2 runs (138 to 142 atoms): 307 to 338 s each on 16 vCPUs (AMD EPYC, Intel Xeon).", "optB88-vdW single point on a slab in our DFT code, with a search for lower electronic states, 2 runs (138 to 142 atoms): 64 to 78 s each on 16 vCPUs (AMD EPYC).", "RPBE single point on a slab in our DFT code, with a search for lower electronic states, 2 runs (138 to 142 atoms): 49 to 61 s each on 16 vCPUs (AMD EPYC).", "rev-vdW-DF2 force constants of an adsorbate by finite differences in our DFT code (142 atoms): 729 s on 16 vCPUs (Intel Xeon)."]}